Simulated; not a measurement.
{"formula": "BaRhIrSi2", "space_group": "I-4m2", "property": "band gap", "method": {"name": "HSE06, without phonons or spin–orbit coupling", "program": "dft", "known_error": "In our tests HSE06 closed several narrow gaps, of up to 0.3 eV, and an optical one of 0.75 eV. A zero can also be false where the real crystal has a lower symmetry."}, "structure": {"cell": {"a": 4.111, "c": 12.182}, "sites": [["Ba", "2a", 0, 0, 0], ["Rh", "2c", 0, 0.5, 0.25], ["Ir", "2d", 0, 0.5, 0.75], ["Si", "4e", 0, 0, 0.3457]], "relaxed_in": "r²SCAN", "starting_structure": "a calculated one from the Alexandria database"}, "values": {"band_gap_eV": 0.0, "band_gap_with_spin_orbit_eV": null}, "ground_state": {"method": "r²SCAN", "program": "dft", "energy_above_hull_meV_per_atom": 32, "band_gap_eV": 0.0, "band_gap_with_spin_orbit_eV": 0.0, "magnetic_order": "none"}, "notes_on_the_results": {"notes": ["HSE06 with spin–orbit coupling wasn't run, since so plain a metal would have no gap with it either."]}, "run_times": {"this_property": ["HSE06 single point with band energies (5 atoms, 147 k-points, bands at 5 k-points): 17 s on 16 vCPUs (AMD EPYC)."]}}